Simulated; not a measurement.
{"formula": "NiPdP", "space_group": "P-62m", "property": "electric field gradients and quadrupole couplings", "method": {"name": "r²SCAN", "program": "our DFT code", "known_error": "In our tests on 74 crystals, 83 quadrupole couplings of various elements lay typically 10% from the measured ones, and within 25% four times in five, though small ones can be far off."}, "notes": ["The gradients are for atoms at rest. Vzz is the tensor's principal value of largest size. A coupling is the size of eQVzz/h, for the isotope's tabulated quadrupole moment Q (Stone, IAEA, INDC(NDS)-0833, 2021). A site's number counts its element's sites in the structure's order.", "The gradient at Ni is less sure than the known error says. In our repeats of gradients over 0.3 × 10²¹ V/m² that passed our other checks, our DFT code's and VASP's sizes differed by over a quarter at 17 of 48 sites of Ni and 12 of 44 of Ir, against 4% of all others.", "The remaining notes are on the crystal's structure and ground state.", "A real form can lie above another if it is made at high pressure or temperature. DFT can also misrank two forms, as r²SCAN puts rutile above anatase, and hcp Co above bcc."], "caution": "Some of these results are doubtful; see the notes after them.", "values": {"sites": {"Ni": {"Vzz_1e21_V_per_m2": -1.38, "asymmetry": 0.33, "Vzz_axis": "at right angles to c", "isotope": "61Ni", "quadrupole_coupling_size_MHz": 5.39, "highest_NQR_line_MHz": 2.74}, "Pd": {"Vzz_1e21_V_per_m2": null}, "P1": {"Vzz_1e21_V_per_m2": -2.46, "asymmetry": 0.0}, "P2": {"Vzz_1e21_V_per_m2": 3.44, "asymmetry": 0.0}}}, "structure": {"cell": {"a": 5.978, "c": 3.628}, "sites": [["Ni", "3f", 0.2535, 0, 0], ["Pd", "3g", 0.5945, 0, 0.5], ["P", "1b", 0, 0, 0.5], ["P", "2c", "1/3", "2/3", 0]], "relaxed_in": "r²SCAN", "starting_structure": "a calculated one from the Materials Project"}, "ground_state": {"method": "r²SCAN", "program": "our DFT code", "energy_above_hull_meV_per_atom": 47, "magnetic_order": "none"}, "notes_on_the_results": {"notes": ["In 10²¹ V/m², Vzz comes out as +0.88 (asymmetry 0.70) at Pd. That isn't given as a value, since it's what is left of large parts that cancel, on which our codes have disagreed.", "By Löwdin's projections, Ni's d orbitals hold 8.91 electrons, and dxy + dx²−y² − (dxz + dyz)/2 − dz² is −0.02, with z along the axis of Vzz. These counts move charge from anions to cations, so they compare only between sites with like neighbours, and to about 0.03 electron. A positive imbalance makes Vzz more positive, but uneven p orbitals, which aren't counted, often outweigh it.", "At P1 and P2, a coarser mesh of k-points may change the gradient by up to a quarter, or by 0.04 × 10²¹ V/m² where it is small.", "The remaining notes are on the crystal's structure and ground state.", "Another structure of this formula, one built by analogy with a form of CoPdP, in space group P4/nmm, lies 15 meV per atom below the crystal."]}, "run_times": {"this_property": ["Our DFT code, r²SCAN single point with electric field gradients (9 atoms, 4,508 k-points): 22 s on 16 vCPUs (AMD EPYC).", "Our DFT code, r²SCAN single point with electric field gradients (9 atoms, 2,178 k-points): 49 s on 4 vCPUs (AMD EPYC).", "Our DFT code, r²SCAN single point (9 atoms, 1,134 k-points): 30 s on 4 vCPUs (AMD EPYC).", "Together these used 11 vCPU-minutes."]}}